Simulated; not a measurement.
{"material": "amorphous Al₀.₉Be₀.₁O₀.₈₈N₀.₃₈ on GaN", "family": "amorphous insulators on GaN and silicon carbide", "design": {"channel": "GaN", "host": "Al", "guest": "Be", "share": 0.1, "nitrogen": 0.3}, "what": "one periodic stack of amorphous Al₀.₉Be₀.₁O₀.₈₈N₀.₃₈ and GaN(0001), with two interfaces", "formula": "Al56Be6Ga120H18N146O60", "method": "Quenched from the melt with the learned potential PET-MAD, and partly relaxed in r²SCAN with the channel's inner planes held. The barriers use this stack's line-up, HSE06 edges for the channel, and dielectric-dependent PBE0 edges for the vibrating glass. The channel is two mirrored halves, whose backs are capped with hydrogen and face each other across a gap.", "check_against_measurements": {"summary": "Barriers for holes were compared with 18 photoemission values from three groups, mostly of simple oxides on GaN. A change of insulator within one group's values was 0.63 eV off, against 1.03 eV for predicting no change, but among the metal oxides alone it was hardly better than predicting no change. Barriers for electrons failed the same check (1.6 eV off, no better than no change), and oxynitrides, the interface's own dipole and the other properties are unchecked.", "properties": {"barrier for holes": {"bar": "missed, with an error in a change of 0.63 eV, where 0.5 was allowed and predicting no change gives 1.03", "least_change_taken_as_resolved": "0.65 eV"}}, "failed": {"barrier for electrons": "an error in a change of 1.63 eV, against a bar of 0.50 and 1.60 for predicting no change"}}, "known_limit": "Against 12 measured cases on GaN and SiC, ten of this method's conduction edges were within about 0.8 eV, as often high as low. MgO's was about 3 eV too low, and that of an oxide of Al and Ti 1.5 eV too high. So a change in the barrier for electrons between insulators was no better than predicting none.", "caveats": ["By our own rule, a cell is partly crystallised if its cations' strongest Bragg peak is over half a perfect crystal's. Glassy ones have 0.15 to 0.4 of it, and some lie between.", "The hybrid's gaps of these glasses can miss those of real films by about 2 eV either way. Silica's is 9.9 eV against a measured 8.9 (Afanas'ev and Stesmans, 2000), and MgO's barriers on GaN are 2.3 eV for holes and 0.1 for electrons, against a measured 1.2 and 2.8 (Supardan and colleagues, 2019)."], "against_photoemission": "This very pair wasn't compared. In the check's Al₂O₃ on GaN, the insulator's conduction edge over the channel's valence edge is 0.13 eV above the median of 3 series of measurements (whose values span 0.8 eV), and the barrier for holes is within 0.1 eV of the median of 2 series of measurements (whose values span 0.8 eV). Nitrogen moves the valence edge, and this design may miss by another amount.", "quench_ps": 13.8, "partly_crystallised": false, "strongest_bragg_peak_of_the_cations": 0.263, "barriers_ev": {"electrons": 2.343, "holes": 0.186}, "r2scan_gap_at_one_k_point_ev": 0.111, "largest_force_left_ev_angstrom": 0.124, "structure_from_learned_potential": {"lattice_angstrom": [[9.567, 5.524, 0.0], [-9.567, 5.524, 0.0], [0.0, 0.0, 45.806]], "sites_fractional": [["Ga", 0.9992, 0.4952, 0.6154], ["Ga", 0.1606, 0.8222, 0.6155], ["Ga", 0.9972, 0.9993, 0.6122], ["Ga", 0.1708, 0.3335, 0.6114], ["Ga", 0.3361, 0.6679, 0.6114], ["Ga", 0.3251, 0.1543, 0.612], ["Ga", 0.5076, 0.5043, 0.6116], ["Ga", 0.669, 0.839, 0.6114], ["Ga", 0.4963, 0.9953, 0.614], ["Ga", 0.6634, 0.328, 0.6122], ["Ga", 0.8363, 0.6655, 0.6138], ["Ga", 0.8354, 0.1656, 0.6109], ["N", 0.1649, 0.6604, 0.5987], ["N", 0.3286, 0.9908, 0.5988], ["N", 0.1655, 0.1646, 0.5979], ["N", 0.3385, 0.5015, 0.5989], ["N", 0.5001, 0.8327, 0.5978], ["N", 0.4946, 0.3289, 0.5999], ["N", 0.6722, 0.6706, 0.599], ["N", 0.8345, 0.0001, 0.5969], ["N", 0.6648, 0.1624, 0.5986], ["N", 0.8318, 0.4962, 0.5996], ["N", 0.0005, 0.8326, 0.5997], ["N", 0.0036, 0.3332, 0.5986], ["Ga", 0.166, 0.666, 0.5563], ["Ga", 0.3325, 0.9978, 0.5563], ["Ga", 0.1664, 0.1662, 0.5555], ["Ga", 0.3339, 0.5005, 0.5557], ["Ga", 0.5, 0.8338, 0.5556], ["Ga", 0.499, 0.3323, 0.5561], ["Ga", 0.6683, 0.6678, 0.5559], ["Ga", 0.8338, 0.0002, 0.5551], ["Ga", 0.6659, 0.1655, 0.556], ["Ga", 0.8338, 0.4996, 0.5565], ["Ga", 0.0008, 0.8334, 0.5565], ["Ga", 0.0006, 0.3341, 0.5559], ["N", 0.0, 0.5, 0.5419], ["N", 0.1667, 0.8333, 0.5419], ["N", 0.0, 0.0, 0.5419], ["N", 0.1667, 0.3333, 0.5419], ["N", 0.3333, 0.6667, 0.5419], ["N", 0.3333, 0.1667, 0.5419], ["N", 0.5, 0.5, 0.5419], ["N", 0.6667, 0.8333, 0.5419], ["N", 0.5, 0.0, 0.5419], ["N", 0.6667, 0.3333, 0.5419], ["N", 0.8333, 0.6667, 0.5419], ["N", 0.8333, 0.1667, 0.5419], ["Ga", 0.0, 0.5, 0.4991], ["Ga", 0.1667, 0.8333, 0.4991], ["Ga", 0.0, 0.0, 0.4991], ["Ga", 0.1667, 0.3333, 0.4991], ["Ga", 0.3333, 0.6667, 0.4991], ["Ga", 0.3333, 0.1667, 0.4991], ["Ga", 0.5, 0.5, 0.4991], ["Ga", 0.6667, 0.8333, 0.4991], ["Ga", 0.5, 0.0, 0.4991], ["Ga", 0.6667, 0.3333, 0.4991], ["Ga", 0.8333, 0.6667, 0.4991], ["Ga", 0.8333, 0.1667, 0.4991], ["N", 0.1667, 0.6667, 0.4852], ["N", 0.3333, 1.0, 0.4852], ["N", 0.1667, 0.1667, 0.4852], ["N", 0.3333, 0.5, 0.4852], ["N", 0.5, 0.8333, 0.4852], ["N", 0.5, 0.3333, 0.4852], ["N", 0.6667, 0.6667, 0.4852], ["N", 0.8333, 1.0, 0.4852], ["N", 0.6667, 0.1667, 0.4852], ["N", 0.8333, 0.5, 0.4852], ["N", 0.0, 0.8333, 0.4852], ["N", 1.0, 0.3333, 0.4852], ["Ga", 0.1667, 0.6667, 0.4424], ["Ga", 0.3333, 1.0, 0.4424], ["Ga", 0.1667, 0.1667, 0.4424], ["Ga", 0.3333, 0.5, 0.4424], ["Ga", 0.5, 0.8333, 0.4424], ["Ga", 0.5, 0.3333, 0.4424], ["Ga", 0.6667, 0.6667, 0.4424], ["Ga", 0.8333, 1.0, 0.4424], ["Ga", 0.6667, 0.1667, 0.4424], ["Ga", 0.8333, 0.5, 0.4424], ["Ga", 0.0, 0.8333, 0.4424], ["Ga", 1.0, 0.3333, 0.4424], ["N", 0.0, 0.5, 0.4285], ["N", 0.1667, 0.8333, 0.4285], ["N", 0.0, 0.0, 0.4285], ["N", 0.1667, 0.3333, 0.4285], ["N", 0.3333, 0.6667, 0.4285], ["N", 0.3333, 0.1667, 0.4285], ["N", 0.5, 0.5, 0.4285], ["N", 0.6667, 0.8333, 0.4285], ["N", 0.5, 0.0, 0.4285], ["N", 0.6667, 0.3333, 0.4285], ["N", 0.8333, 0.6667, 0.4285], ["N", 0.8333, 0.1667, 0.4285], ["Ga", 0.0, 0.5, 0.3857], ["Ga", 0.1667, 0.8333, 0.3857], ["Ga", 0.0, 0.0, 0.3857], ["Ga", 0.1667, 0.3333, 0.3857], ["Ga", 0.3333, 0.6667, 0.3857], ["Ga", 0.3333, 0.1667, 0.3857], ["Ga", 0.5, 0.5, 0.3857], ["Ga", 0.6667, 0.8333, 0.3857], ["Ga", 0.5, 0.0, 0.3857], ["Ga", 0.6667, 0.3333, 0.3857], ["Ga", 0.8333, 0.6667, 0.3857], ["Ga", 0.8333, 0.1667, 0.3857], ["N", 0.1667, 0.6667, 0.3718], ["N", 0.3333, 1.0, 0.3718], ["N", 0.1667, 0.1667, 0.3718], ["N", 0.3333, 0.5, 0.3718], ["N", 0.5, 0.8333, 0.3718], ["N", 0.5, 0.3333, 0.3718], ["N", 0.6667, 0.6667, 0.3718], ["N", 0.8333, 1.0, 0.3718], ["N", 0.6667, 0.1667, 0.3718], ["N", 0.8333, 0.5, 0.3718], ["N", 0.0, 0.8333, 0.3718], ["N", 1.0, 0.3333, 0.3718], ["H", 0.3333, 1.0, 0.3495], ["H", 0.1667, 0.1667, 0.3495], ["H", 0.3333, 0.5, 0.3495], ["H", 0.5, 0.8333, 0.3495], ["H", 0.6667, 0.6667, 0.3495], ["H", 0.6667, 0.1667, 0.3495], ["H", 0.8333, 0.5, 0.3495], ["H", 0.0, 0.8333, 0.3495], ["H", 1.0, 0.3333, 0.3495], ["Ga", 0.9966, 0.4975, 0.0032], ["Ga", 0.173, 0.8381, 0.9987], ["Ga", 0.0007, 0.0017, 0.0019], ["Ga", 0.1686, 0.3356, 0.0003], ["Ga", 0.33, 0.662, 0.0032], ["Ga", 0.3355, 0.1711, 0.0011], ["Ga", 0.504, 0.5021, 0.0004], ["Ga", 0.6699, 0.8319, 0.0008], ["Ga", 0.5023, 0.0031, 0.0008], ["Ga", 0.665, 0.3313, 0.0], ["Ga", 0.8408, 0.6696, 0.9983], ["Ga", 0.8316, 0.1655, 0.0013], ["N", 0.1644, 0.6675, 0.0146], ["N", 0.3362, 0.0041, 0.0138], ["N", 0.1678, 0.1682, 0.0144], ["N", 0.3359, 0.4984, 0.0152], ["N", 0.501, 0.833, 0.0127], ["N", 0.5016, 0.3346, 0.0145], ["N", 0.6729, 0.6679, 0.0138], ["N", 0.8327, 0.9993, 0.0148], ["N", 0.6672, 0.1674, 0.015], ["N", 0.8305, 0.5005, 0.0144], ["N", 0.0044, 0.8356, 0.0131], ["N", 0.0009, 0.3318, 0.0149], ["Ga", 0.1661, 0.6672, 0.0573], ["Ga", 0.3334, 0.0004, 0.0567], ["Ga", 0.1671, 0.1672, 0.0571], ["Ga", 0.3338, 0.499, 0.0574], ["Ga", 0.5008, 0.8338, 0.0567], ["Ga", 0.5005, 0.3336, 0.057], ["Ga", 0.6678, 0.6665, 0.0566], ["Ga", 0.8333, 0.9999, 0.0573], ["Ga", 0.6669, 0.1673, 0.0572], ["Ga", 0.8322, 0.5002, 0.0569], ["Ga", 0.0004, 0.8329, 0.0564], ["Ga", 0.0004, 0.3328, 0.0573], ["N", 0.0, 0.5, 0.0707], ["N", 0.1667, 0.8333, 0.0707], ["N", 0.0, 0.0, 0.0707], ["N", 0.1667, 0.3333, 0.0707], ["N", 0.3333, 0.6667, 0.0707], ["N", 0.3333, 0.1667, 0.0707], ["N", 0.5, 0.5, 0.0707], ["N", 0.6667, 0.8333, 0.0707], ["N", 0.5, 0.0, 0.0707], ["N", 0.6667, 0.3333, 0.0707], ["N", 0.8333, 0.6667, 0.0707], ["N", 0.8333, 0.1667, 0.0707], ["Ga", 0.0, 0.5, 0.1134], ["Ga", 0.1667, 0.8333, 0.1134], ["Ga", 0.0, 0.0, 0.1134], ["Ga", 0.1667, 0.3333, 0.1134], ["Ga", 0.3333, 0.6667, 0.1134], ["Ga", 0.3333, 0.1667, 0.1134], ["Ga", 0.5, 0.5, 0.1134], ["Ga", 0.6667, 0.8333, 0.1134], ["Ga", 0.5, 0.0, 0.1134], ["Ga", 0.6667, 0.3333, 0.1134], ["Ga", 0.8333, 0.6667, 0.1134], ["Ga", 0.8333, 0.1667, 0.1134], ["N", 0.1667, 0.6667, 0.1274], ["N", 0.3333, 1.0, 0.1274], ["N", 0.1667, 0.1667, 0.1274], ["N", 0.3333, 0.5, 0.1274], ["N", 0.5, 0.8333, 0.1274], ["N", 0.5, 0.3333, 0.1274], ["N", 0.6667, 0.6667, 0.1274], ["N", 0.8333, 1.0, 0.1274], ["N", 0.6667, 0.1667, 0.1274], ["N", 0.8333, 0.5, 0.1274], ["N", 0.0, 0.8333, 0.1274], ["N", 1.0, 0.3333, 0.1274], ["Ga", 0.1667, 0.6667, 0.1701], ["Ga", 0.3333, 1.0, 0.1701], ["Ga", 0.1667, 0.1667, 0.1701], ["Ga", 0.3333, 0.5, 0.1701], ["Ga", 0.5, 0.8333, 0.1701], ["Ga", 0.5, 0.3333, 0.1701], ["Ga", 0.6667, 0.6667, 0.1701], ["Ga", 0.8333, 1.0, 0.1701], ["Ga", 0.6667, 0.1667, 0.1701], ["Ga", 0.8333, 0.5, 0.1701], ["Ga", 0.0, 0.8333, 0.1701], ["Ga", 1.0, 0.3333, 0.1701], ["N", 0.0, 0.5, 0.1841], ["N", 0.1667, 0.8333, 0.1841], ["N", 0.0, 0.0, 0.1841], ["N", 0.1667, 0.3333, 0.1841], ["N", 0.3333, 0.6667, 0.1841], ["N", 0.3333, 0.1667, 0.1841], ["N", 0.5, 0.5, 0.1841], ["N", 0.6667, 0.8333, 0.1841], ["N", 0.5, 0.0, 0.1841], ["N", 0.6667, 0.3333, 0.1841], ["N", 0.8333, 0.6667, 0.1841], ["N", 0.8333, 0.1667, 0.1841], ["Ga", 0.0, 0.5, 0.2268], ["Ga", 0.1667, 0.8333, 0.2268], ["Ga", 0.0, 0.0, 0.2268], ["Ga", 0.1667, 0.3333, 0.2268], ["Ga", 0.3333, 0.6667, 0.2268], ["Ga", 0.3333, 0.1667, 0.2268], ["Ga", 0.5, 0.5, 0.2268], ["Ga", 0.6667, 0.8333, 0.2268], ["Ga", 0.5, 0.0, 0.2268], ["Ga", 0.6667, 0.3333, 0.2268], ["Ga", 0.8333, 0.6667, 0.2268], ["Ga", 0.8333, 0.1667, 0.2268], ["N", 0.1667, 0.6667, 0.2408], ["N", 0.3333, 1.0, 0.2408], ["N", 0.1667, 0.1667, 0.2408], ["N", 0.3333, 0.5, 0.2408], ["N", 0.5, 0.8333, 0.2408], ["N", 0.5, 0.3333, 0.2408], ["N", 0.6667, 0.6667, 0.2408], ["N", 0.8333, 1.0, 0.2408], ["N", 0.6667, 0.1667, 0.2408], ["N", 0.8333, 0.5, 0.2408], ["N", 0.0, 0.8333, 0.2408], ["N", 1.0, 0.3333, 0.2408], ["H", 0.3333, 1.0, 0.263], ["H", 0.1667, 0.1667, 0.263], ["H", 0.3333, 0.5, 0.263], ["H", 0.5, 0.8333, 0.263], ["H", 0.6667, 0.6667, 0.263], ["H", 0.6667, 0.1667, 0.263], ["H", 0.8333, 0.5, 0.263], ["H", 0.0, 0.8333, 0.263], ["H", 1.0, 0.3333, 0.263], ["N", 0.3998, 0.2469, 0.7524], ["Al", 0.1978, 0.0756, 0.8231], ["Al", 0.0262, 0.0617, 0.8767], ["O", 0.1489, 0.1369, 0.9095], ["Al", 0.1632, 0.1741, 0.9457], ["Al", 0.8198, 0.4828, 0.9453], ["Al", 0.7295, 0.2923, 0.8312], ["N", 0.9016, 0.1461, 0.7544], ["N", 0.1367, 0.1563, 0.7948], ["N", 0.9703, 0.6504, 0.71], ["N", 0.6558, 0.3243, 0.9575], ["N", 0.1968, 0.839, 0.9578], ["Al", 0.4274, 0.0021, 0.7246], ["O", 0.8201, 0.9927, 0.6981], ["O", 0.5856, 0.4095, 0.798], ["O", 0.6784, 0.8826, 0.6509], ["Al", 0.5112, 0.8372, 0.6703], ["Al", 0.1791, 0.801, 0.7926], ["Al", 0.37, 0.9609, 0.935], ["O", 0.3585, 0.8636, 0.8002], ["O", 0.7824, 0.6615, 0.8226], ["Al", 0.3364, 0.4995, 0.9446], ["Al", 0.1529, 0.1534, 0.6669], ["Al", 0.7941, 0.5209, 0.7267], ["O", 0.8638, 0.9232, 0.7949], ["O", 0.569, 0.8177, 0.8765], ["Al", 0.812, 0.7711, 0.7429], ["Al", 0.093, 0.6126, 0.7314], ["Al", 0.9702, 0.4892, 0.8959], ["Al", 0.4857, 0.8514, 0.8456], ["O", 0.6138, 0.9391, 0.7911], ["N", 0.0095, 0.4949, 0.6567], ["O", 0.6728, 0.6856, 0.9051], ["O", 0.1416, 0.7634, 0.7553], ["O", 0.0267, 0.3561, 0.7078], ["O", 0.1797, 0.0714, 0.8604], ["Al", 0.3195, 0.1733, 0.7169], ["O", 0.3323, 0.2034, 0.9596], ["O", 0.3694, 0.2099, 0.8183], ["Be", 0.9749, 0.668, 0.6712], ["O", 0.8439, 0.456, 0.8104], ["N", 0.514, 0.1716, 0.7036], ["Al", 0.5221, 0.0328, 0.8005], ["Al", 0.0536, 0.2479, 0.7789], ["N", 0.8488, 0.6613, 0.9549], ["O", 0.4641, 0.8767, 0.7095], ["O", 0.8389, 0.6611, 0.6547], ["N", 0.7343, 0.3491, 0.7456], ["N", 0.5086, 0.5092, 0.9587], ["Al", 0.3693, 0.4458, 0.6717], ["Be", 0.7003, 0.8396, 0.7093], ["O", 0.4902, 0.0594, 0.7607], ["O", 0.2216, 0.4712, 0.8424], ["Al", 0.7659, 0.9775, 0.772], ["Al", 0.1817, 0.6428, 0.6677], ["Al", 0.0298, 0.3385, 0.8457], ["O", 0.1912, 0.3669, 0.7556], ["Al", 0.6687, 0.1662, 0.9427], ["Al", 0.5373, 0.1255, 0.8761], ["O", 0.7109, 0.8332, 0.9596], ["Be", 0.6648, 0.3987, 0.8891], ["O", 0.9543, 0.3338, 0.9112], ["Al", 0.3267, 0.2777, 0.7837], ["O", 0.2224, 0.6502, 0.7056], ["Al", 0.8937, 0.8352, 0.8256], ["Al", 0.5064, 0.5275, 0.8908], ["Al", 0.9895, 0.3233, 0.948], ["O", 0.4586, 0.7088, 0.8215], ["Al", 0.0878, 0.8399, 0.725], ["N", 0.6176, 0.3122, 0.8597], ["O", 0.5336, 0.5326, 0.6536], ["N", 0.8835, 0.9076, 0.8601], ["O", 0.9579, 0.4578, 0.9629], ["Al", 0.5514, 0.3262, 0.682], ["O", 0.8077, 0.4698, 0.9062], ["O", 0.7751, 0.7443, 0.7059], ["O", 0.0348, 0.504, 0.8617], ["O", 0.5142, 0.0289, 0.96], ["Be", 0.321, 0.5036, 0.7671], ["O", 0.2635, 0.0907, 0.6513], ["N", 0.9916, 0.9202, 0.7423], ["Al", 0.1895, 0.6138, 0.8432], ["N", 0.0926, 0.8943, 0.8082], ["O", 0.3871, 0.3054, 0.6858], ["O", 0.0088, 0.4684, 0.7556], ["N", 0.3767, 0.6568, 0.7572], ["O", 0.677, 0.1477, 0.9041], ["O", 0.0124, 0.2089, 0.8704], ["O", 0.8414, 0.1666, 0.6516], ["Al", 0.6921, 0.6327, 0.6769], ["O", 0.7899, 0.6179, 0.7595], ["Al", 0.8763, 0.2906, 0.7343], ["O", 0.4825, 0.4806, 0.8526], ["O", 0.3709, 0.8085, 0.9223], ["O", 0.291, 0.6157, 0.9637], ["Al", 0.4529, 0.7776, 0.7854], ["O", 0.0028, 0.0301, 0.9609], ["O", 0.0764, 0.88, 0.9058], ["O", 0.5511, 0.7292, 0.6948], ["N", 0.1622, 0.3354, 0.9576], ["O", 0.07, 0.6295, 0.9202], ["O", 0.0103, 0.3348, 0.8065], ["N", 0.4788, 0.9822, 0.6559], ["Al", 0.501, 0.3398, 0.9436], ["Al", 0.3883, 0.5282, 0.8279], ["Al", 0.6819, 0.6676, 0.9435], ["Al", 0.992, 0.4758, 0.7931], ["O", 0.3277, 0.4947, 0.7044], ["Al", 0.6229, 0.1443, 0.6729], ["N", 0.3714, 0.5534, 0.9072], ["O", 0.6355, 0.2117, 0.7996], ["Be", 0.6644, 0.2502, 0.7182], ["O", 0.7024, 0.8431, 0.7461], ["Be", 0.832, 0.0141, 0.6637], ["Al", 0.2254, 0.0355, 0.8948], ["N", 0.3989, 0.0796, 0.9055], ["O", 0.6311, 0.2915, 0.6521], ["Al", 0.2206, 0.6962, 0.9423], ["Al", 0.1756, 0.3489, 0.7174], ["O", 0.6662, 0.4846, 0.6987], ["O", 0.8252, 0.0098, 0.9075], ["O", 0.8369, 0.2548, 0.8535], ["N", 0.8249, 0.1572, 0.9593], ["Al", 0.4044, 0.7207, 0.8948], ["Al", 0.8377, 0.0038, 0.9459], ["Al", 0.7399, 0.8469, 0.884], ["N", 0.2556, 0.975, 0.7098], ["Al", 0.922, 0.3233, 0.675], ["Al", 0.0313, 0.7693, 0.9341], ["Al", 0.7558, 0.5451, 0.7957], ["O", 0.9858, 0.0339, 0.6519], ["O", 0.5433, 0.4029, 0.9073], ["Al", 0.9626, 0.0582, 0.7224], ["O", 0.3505, 0.677, 0.6534], ["O", 0.3656, 0.4494, 0.7947], ["N", 0.1484, 0.7878, 0.6573], ["Al", 0.5656, 0.2577, 0.7668], ["N", 0.1408, 0.1731, 0.7073], ["O", 0.3173, 0.745, 0.8643], ["O", 0.1266, 0.6335, 0.8092], ["Al", 0.8446, 0.1781, 0.8877], ["Al", 0.5177, 0.3535, 0.8336], ["N", 0.5342, 0.0298, 0.8435], ["Al", 0.2933, 0.9604, 0.6697], ["O", 0.2119, 0.3292, 0.6517], ["Al", 0.3961, 0.6829, 0.718], ["Al", 0.0346, 0.9783, 0.7796], ["N", 0.7702, 0.2326, 0.6989]]}, "structure_after_r2scan": {"lattice_angstrom": [[9.567, 5.524, 0.0], [-9.567, 5.524, 0.0], [0.0, 0.0, 45.806]], "sites_fractional": [["Ga", 0.001, 0.4964, 0.6148], ["Ga", 0.1606, 0.8243, 0.6153], ["Ga", 0.9983, 0.0013, 0.6121], ["Ga", 0.1708, 0.3352, 0.6111], ["Ga", 0.3355, 0.6701, 0.6114], ["Ga", 0.3258, 0.1567, 0.612], ["Ga", 0.5069, 0.506, 0.6116], ["Ga", 0.6691, 0.8411, 0.6114], ["Ga", 0.4969, 0.9977, 0.6137], ["Ga", 0.6635, 0.3298, 0.6121], ["Ga", 0.8361, 0.6677, 0.6138], ["Ga", 0.8372, 0.1678, 0.6108], ["N", 0.1655, 0.6635, 0.5983], ["N", 0.3291, 0.9932, 0.5986], ["N", 0.1662, 0.1664, 0.5976], ["N", 0.3386, 0.5038, 0.5987], ["N", 0.5003, 0.8345, 0.5977], ["N", 0.4951, 0.3312, 0.5996], ["N", 0.6718, 0.672, 0.5989], ["N", 0.8352, 0.0017, 0.5968], ["N", 0.6663, 0.1648, 0.5986], ["N", 0.832, 0.4983, 0.5997], ["N", 0.0004, 0.8341, 0.5995], ["N", 0.0042, 0.334, 0.5979], ["Ga", 0.1661, 0.6665, 0.5563], ["Ga", 0.3324, 0.998, 0.5564], ["Ga", 0.1663, 0.1663, 0.5556], ["Ga", 0.334, 0.5009, 0.5558], ["Ga", 0.5, 0.834, 0.5557], ["Ga", 0.4989, 0.3326, 0.5563], ["Ga", 0.6683, 0.6681, 0.5561], ["Ga", 0.8339, 0.0004, 0.5552], ["Ga", 0.6661, 0.1657, 0.5561], ["Ga", 0.8338, 0.5, 0.5567], ["Ga", 0.0007, 0.8336, 0.5567], ["Ga", 0.0007, 0.3341, 0.5558], ["N", 0.0, 0.5, 0.5419], ["N", 0.1667, 0.8333, 0.5419], ["N", 0.0, 0.0, 0.5419], ["N", 0.1667, 0.3333, 0.5419], ["N", 0.3333, 0.6667, 0.5419], ["N", 0.3333, 0.1667, 0.5419], ["N", 0.5, 0.5, 0.5419], ["N", 0.6667, 0.8333, 0.5419], ["N", 0.5, 0.0, 0.5419], ["N", 0.6667, 0.3333, 0.5419], ["N", 0.8333, 0.6667, 0.5419], ["N", 0.8333, 0.1667, 0.5419], ["Ga", 0.0, 0.5, 0.4991], ["Ga", 0.1667, 0.8333, 0.4991], ["Ga", 0.0, 0.0, 0.4991], ["Ga", 0.1667, 0.3333, 0.4991], ["Ga", 0.3333, 0.6667, 0.4991], ["Ga", 0.3333, 0.1667, 0.4991], ["Ga", 0.5, 0.5, 0.4991], ["Ga", 0.6667, 0.8333, 0.4991], ["Ga", 0.5, 0.0, 0.4991], ["Ga", 0.6667, 0.3333, 0.4991], ["Ga", 0.8333, 0.6667, 0.4991], ["Ga", 0.8333, 0.1667, 0.4991], ["N", 0.1667, 0.6667, 0.4852], ["N", 0.3333, 1.0, 0.4852], ["N", 0.1667, 0.1667, 0.4852], ["N", 0.3333, 0.5, 0.4852], ["N", 0.5, 0.8333, 0.4852], ["N", 0.5, 0.3333, 0.4852], ["N", 0.6667, 0.6667, 0.4852], ["N", 0.8333, 1.0, 0.4852], ["N", 0.6667, 0.1667, 0.4852], ["N", 0.8333, 0.5, 0.4852], ["N", 0.0, 0.8333, 0.4852], ["N", 1.0, 0.3333, 0.4852], ["Ga", 0.1667, 0.6667, 0.4424], ["Ga", 0.3333, 1.0, 0.4424], ["Ga", 0.1667, 0.1667, 0.4424], ["Ga", 0.3333, 0.5, 0.4424], ["Ga", 0.5, 0.8333, 0.4424], ["Ga", 0.5, 0.3333, 0.4424], ["Ga", 0.6667, 0.6667, 0.4424], ["Ga", 0.8333, 1.0, 0.4424], ["Ga", 0.6667, 0.1667, 0.4424], ["Ga", 0.8333, 0.5, 0.4424], ["Ga", 0.0, 0.8333, 0.4424], ["Ga", 1.0, 0.3333, 0.4424], ["N", 0.0, 0.5, 0.4285], ["N", 0.1667, 0.8333, 0.4285], ["N", 0.0, 0.0, 0.4285], ["N", 0.1667, 0.3333, 0.4285], ["N", 0.3333, 0.6667, 0.4285], ["N", 0.3333, 0.1667, 0.4285], ["N", 0.5, 0.5, 0.4285], ["N", 0.6667, 0.8333, 0.4285], ["N", 0.5, 0.0, 0.4285], ["N", 0.6667, 0.3333, 0.4285], ["N", 0.8333, 0.6667, 0.4285], ["N", 0.8333, 0.1667, 0.4285], ["Ga", 0.0, 0.5, 0.3857], ["Ga", 0.1667, 0.8333, 0.3857], ["Ga", 0.0, 0.0, 0.3857], ["Ga", 0.1667, 0.3333, 0.3857], ["Ga", 0.3333, 0.6667, 0.3857], ["Ga", 0.3333, 0.1667, 0.3857], ["Ga", 0.5, 0.5, 0.3857], ["Ga", 0.6667, 0.8333, 0.3857], ["Ga", 0.5, 0.0, 0.3857], ["Ga", 0.6667, 0.3333, 0.3857], ["Ga", 0.8333, 0.6667, 0.3857], ["Ga", 0.8333, 0.1667, 0.3857], ["N", 0.1667, 0.6667, 0.3718], ["N", 0.3333, 1.0, 0.3718], ["N", 0.1667, 0.1667, 0.3718], ["N", 0.3333, 0.5, 0.3718], ["N", 0.5, 0.8333, 0.3718], ["N", 0.5, 0.3333, 0.3718], ["N", 0.6667, 0.6667, 0.3718], ["N", 0.8333, 1.0, 0.3718], ["N", 0.6667, 0.1667, 0.3718], ["N", 0.8333, 0.5, 0.3718], ["N", 0.0, 0.8333, 0.3718], ["N", 1.0, 0.3333, 0.3718], ["H", 0.3333, 1.0, 0.3495], ["H", 0.1667, 0.1667, 0.3495], ["H", 0.3333, 0.5, 0.3495], ["H", 0.5, 0.8333, 0.3495], ["H", 0.6667, 0.6667, 0.3495], ["H", 0.6667, 0.1667, 0.3495], ["H", 0.8333, 0.5, 0.3495], ["H", 0.0, 0.8333, 0.3495], ["H", 1.0, 0.3333, 0.3495], ["Ga", 0.9948, 0.4969, 0.0029], ["Ga", 0.1716, 0.838, 0.9984], ["Ga", 0.9986, 0.0013, 0.0016], ["Ga", 0.1667, 0.3354, 0.9997], ["Ga", 0.3282, 0.6615, 0.0028], ["Ga", 0.3338, 0.171, 0.0007], ["Ga", 0.5023, 0.5018, 0.9998], ["Ga", 0.6683, 0.8314, 0.0004], ["Ga", 0.5007, 0.0031, 0.0001], ["Ga", 0.6633, 0.331, 0.9994], ["Ga", 0.839, 0.6693, 0.9978], ["Ga", 0.8296, 0.1651, 0.0007], ["N", 0.163, 0.6669, 0.0145], ["N", 0.3352, 0.0043, 0.0137], ["N", 0.1661, 0.1678, 0.0142], ["N", 0.3343, 0.4981, 0.015], ["N", 0.4995, 0.8329, 0.0125], ["N", 0.5001, 0.3344, 0.0143], ["N", 0.6712, 0.6677, 0.0136], ["N", 0.831, 0.9989, 0.0147], ["N", 0.6655, 0.1672, 0.0147], ["N", 0.829, 0.5002, 0.0142], ["N", 0.0028, 0.8355, 0.013], ["N", 0.9993, 0.3314, 0.0147], ["Ga", 0.1658, 0.6671, 0.0571], ["Ga", 0.3334, 0.0006, 0.0566], ["Ga", 0.1669, 0.1672, 0.0569], ["Ga", 0.3335, 0.4989, 0.0572], ["Ga", 0.5006, 0.8339, 0.0565], ["Ga", 0.5003, 0.3336, 0.0568], ["Ga", 0.6677, 0.6665, 0.0564], ["Ga", 0.833, 0.0, 0.0571], ["Ga", 0.6667, 0.1673, 0.057], ["Ga", 0.8318, 0.5002, 0.0567], ["Ga", 0.0001, 0.8329, 0.0562], ["Ga", 0.0002, 0.3327, 0.0571], ["N", 0.0, 0.5, 0.0707], ["N", 0.1667, 0.8333, 0.0707], ["N", 0.0, 0.0, 0.0707], ["N", 0.1667, 0.3333, 0.0707], ["N", 0.3333, 0.6667, 0.0707], ["N", 0.3333, 0.1667, 0.0707], ["N", 0.5, 0.5, 0.0707], ["N", 0.6667, 0.8333, 0.0707], ["N", 0.5, 0.0, 0.0707], ["N", 0.6667, 0.3333, 0.0707], ["N", 0.8333, 0.6667, 0.0707], ["N", 0.8333, 0.1667, 0.0707], ["Ga", 0.0, 0.5, 0.1134], ["Ga", 0.1667, 0.8333, 0.1134], ["Ga", 0.0, 0.0, 0.1134], ["Ga", 0.1667, 0.3333, 0.1134], ["Ga", 0.3333, 0.6667, 0.1134], ["Ga", 0.3333, 0.1667, 0.1134], ["Ga", 0.5, 0.5, 0.1134], ["Ga", 0.6667, 0.8333, 0.1134], ["Ga", 0.5, 0.0, 0.1134], ["Ga", 0.6667, 0.3333, 0.1134], ["Ga", 0.8333, 0.6667, 0.1134], ["Ga", 0.8333, 0.1667, 0.1134], ["N", 0.1667, 0.6667, 0.1274], ["N", 0.3333, 1.0, 0.1274], ["N", 0.1667, 0.1667, 0.1274], ["N", 0.3333, 0.5, 0.1274], ["N", 0.5, 0.8333, 0.1274], ["N", 0.5, 0.3333, 0.1274], ["N", 0.6667, 0.6667, 0.1274], ["N", 0.8333, 1.0, 0.1274], ["N", 0.6667, 0.1667, 0.1274], ["N", 0.8333, 0.5, 0.1274], ["N", 0.0, 0.8333, 0.1274], ["N", 1.0, 0.3333, 0.1274], ["Ga", 0.1667, 0.6667, 0.1701], ["Ga", 0.3333, 1.0, 0.1701], ["Ga", 0.1667, 0.1667, 0.1701], ["Ga", 0.3333, 0.5, 0.1701], ["Ga", 0.5, 0.8333, 0.1701], ["Ga", 0.5, 0.3333, 0.1701], ["Ga", 0.6667, 0.6667, 0.1701], ["Ga", 0.8333, 1.0, 0.1701], ["Ga", 0.6667, 0.1667, 0.1701], ["Ga", 0.8333, 0.5, 0.1701], ["Ga", 0.0, 0.8333, 0.1701], ["Ga", 1.0, 0.3333, 0.1701], ["N", 0.0, 0.5, 0.1841], ["N", 0.1667, 0.8333, 0.1841], ["N", 0.0, 0.0, 0.1841], ["N", 0.1667, 0.3333, 0.1841], ["N", 0.3333, 0.6667, 0.1841], ["N", 0.3333, 0.1667, 0.1841], ["N", 0.5, 0.5, 0.1841], ["N", 0.6667, 0.8333, 0.1841], ["N", 0.5, 0.0, 0.1841], ["N", 0.6667, 0.3333, 0.1841], ["N", 0.8333, 0.6667, 0.1841], ["N", 0.8333, 0.1667, 0.1841], ["Ga", 0.0, 0.5, 0.2268], ["Ga", 0.1667, 0.8333, 0.2268], ["Ga", 0.0, 0.0, 0.2268], ["Ga", 0.1667, 0.3333, 0.2268], ["Ga", 0.3333, 0.6667, 0.2268], ["Ga", 0.3333, 0.1667, 0.2268], ["Ga", 0.5, 0.5, 0.2268], ["Ga", 0.6667, 0.8333, 0.2268], ["Ga", 0.5, 0.0, 0.2268], ["Ga", 0.6667, 0.3333, 0.2268], ["Ga", 0.8333, 0.6667, 0.2268], ["Ga", 0.8333, 0.1667, 0.2268], ["N", 0.1667, 0.6667, 0.2408], ["N", 0.3333, 1.0, 0.2408], ["N", 0.1667, 0.1667, 0.2408], ["N", 0.3333, 0.5, 0.2408], ["N", 0.5, 0.8333, 0.2408], ["N", 0.5, 0.3333, 0.2408], ["N", 0.6667, 0.6667, 0.2408], ["N", 0.8333, 1.0, 0.2408], ["N", 0.6667, 0.1667, 0.2408], ["N", 0.8333, 0.5, 0.2408], ["N", 0.0, 0.8333, 0.2408], ["N", 1.0, 0.3333, 0.2408], ["H", 0.3333, 1.0, 0.263], ["H", 0.1667, 0.1667, 0.263], ["H", 0.3333, 0.5, 0.263], ["H", 0.5, 0.8333, 0.263], ["H", 0.6667, 0.6667, 0.263], ["H", 0.6667, 0.1667, 0.263], ["H", 0.8333, 0.5, 0.263], ["H", 0.0, 0.8333, 0.263], ["H", 1.0, 0.3333, 0.263], ["N", 0.401, 0.2561, 0.7523], ["Al", 0.1953, 0.0787, 0.8229], ["Al", 0.0234, 0.0653, 0.8761], ["O", 0.1421, 0.1347, 0.9094], ["Al", 0.1591, 0.1727, 0.9456], ["Al", 0.8176, 0.483, 0.9449], ["Al", 0.7324, 0.3026, 0.8307], ["N", 0.8999, 0.1519, 0.754], ["N", 0.1347, 0.1607, 0.7945], ["N", 0.9719, 0.6612, 0.7099], ["N", 0.6528, 0.3244, 0.9568], ["N", 0.1943, 0.8399, 0.9575], ["Al", 0.4261, 0.0081, 0.7251], ["O", 0.8212, 0.9983, 0.6976], ["O", 0.5853, 0.4112, 0.7978], ["O", 0.6784, 0.8892, 0.6503], ["Al", 0.5108, 0.8431, 0.6702], ["Al", 0.1766, 0.8067, 0.793], ["Al", 0.367, 0.9627, 0.9343], ["O", 0.3554, 0.8685, 0.7997], ["O", 0.775, 0.6666, 0.8222], ["Al", 0.3335, 0.4997, 0.9442], ["Al", 0.1548, 0.1573, 0.6671], ["Al", 0.7941, 0.5277, 0.7268], ["O", 0.8601, 0.9272, 0.7948], ["O", 0.5647, 0.8174, 0.8762], ["Al", 0.8092, 0.7775, 0.7433], ["Al", 0.0946, 0.6225, 0.7315], ["Al", 0.9671, 0.4909, 0.8955], ["Al", 0.4797, 0.8535, 0.8458], ["O", 0.6095, 0.943, 0.7907], ["N", 0.0183, 0.4897, 0.6551], ["O", 0.6705, 0.6867, 0.9047], ["O", 0.1412, 0.7715, 0.7555], ["O", 0.0259, 0.3587, 0.7079], ["O", 0.1771, 0.0745, 0.8603], ["Al", 0.3184, 0.179, 0.7172], ["O", 0.3283, 0.203, 0.9593], ["O", 0.3674, 0.2127, 0.818], ["Be", 0.9773, 0.6943, 0.6727], ["O", 0.8438, 0.4644, 0.8099], ["N", 0.513, 0.1751, 0.7032], ["Al", 0.5201, 0.0379, 0.8008], ["Al", 0.051, 0.2523, 0.779], ["N", 0.8458, 0.6613, 0.9544], ["O", 0.4624, 0.8832, 0.7091], ["O", 0.8392, 0.6727, 0.6546], ["N", 0.7336, 0.3549, 0.7452], ["N", 0.5057, 0.5088, 0.958], ["Al", 0.3691, 0.4493, 0.672], ["Be", 0.7002, 0.8459, 0.7092], ["O", 0.4865, 0.067, 0.761], ["O", 0.2175, 0.4737, 0.8418], ["Al", 0.7632, 0.9834, 0.7722], ["Al", 0.178, 0.6445, 0.6677], ["Al", 0.0271, 0.3421, 0.8454], ["O", 0.1896, 0.3723, 0.756], ["Al", 0.6653, 0.1664, 0.9421], ["Al", 0.5347, 0.1289, 0.8755], ["O", 0.7073, 0.8327, 0.9593], ["Be", 0.6618, 0.4005, 0.8889], ["O", 0.9508, 0.3356, 0.911], ["Al", 0.324, 0.2822, 0.7838], ["O", 0.2215, 0.6561, 0.7054], ["Al", 0.8903, 0.8392, 0.8255], ["Al", 0.5039, 0.5295, 0.8904], ["Al", 0.9862, 0.3237, 0.9476], ["O", 0.4521, 0.7118, 0.8215], ["Al", 0.0881, 0.8493, 0.7259], ["N", 0.6167, 0.3166, 0.8591], ["O", 0.5329, 0.5372, 0.6533], ["N", 0.8798, 0.9125, 0.8598], ["O", 0.9535, 0.4563, 0.9628], ["Al", 0.551, 0.3307, 0.6822], ["O", 0.805, 0.4717, 0.9059], ["O", 0.773, 0.7493, 0.7062], ["O", 0.0312, 0.507, 0.8614], ["O", 0.5114, 0.0292, 0.9595], ["Be", 0.3201, 0.5085, 0.7676], ["O", 0.2642, 0.094, 0.6508], ["N", 0.9896, 0.9273, 0.7422], ["Al", 0.1861, 0.6168, 0.843], ["N", 0.0866, 0.8972, 0.8081], ["O", 0.3865, 0.309, 0.6858], ["O", 0.0073, 0.4765, 0.7551], ["N", 0.3754, 0.6606, 0.757], ["O", 0.6748, 0.1507, 0.9036], ["O", 0.0104, 0.2127, 0.8701], ["O", 0.8475, 0.171, 0.6511], ["Al", 0.6903, 0.6378, 0.6773], ["O", 0.7873, 0.6236, 0.7595], ["Al", 0.8759, 0.2982, 0.7342], ["O", 0.4798, 0.4838, 0.8525], ["O", 0.3675, 0.8101, 0.922], ["O", 0.2885, 0.616, 0.9634], ["Al", 0.4488, 0.7818, 0.7853], ["O", 0.9986, 0.0293, 0.9606], ["O", 0.0778, 0.8777, 0.905], ["O", 0.5504, 0.735, 0.6943], ["N", 0.1589, 0.3351, 0.957], ["O", 0.0666, 0.6289, 0.9204], ["O", 0.007, 0.3401, 0.8062], ["N", 0.4777, 0.9865, 0.6553], ["Al", 0.4969, 0.3376, 0.9429], ["Al", 0.3853, 0.532, 0.828], ["Al", 0.6784, 0.6676, 0.943], ["Al", 0.991, 0.482, 0.7926], ["O", 0.3265, 0.4999, 0.7041], ["Al", 0.6197, 0.148, 0.6733], ["N", 0.3677, 0.5534, 0.9069], ["O", 0.6395, 0.2156, 0.7997], ["Be", 0.6638, 0.2549, 0.7181], ["O", 0.7017, 0.852, 0.7456], ["Be", 0.8342, 0.0196, 0.6636], ["Al", 0.2222, 0.037, 0.8945], ["N", 0.397, 0.0843, 0.9053], ["O", 0.6266, 0.2937, 0.6517], ["Al", 0.2186, 0.6974, 0.9421], ["Al", 0.1756, 0.3552, 0.7178], ["O", 0.6686, 0.4897, 0.698], ["O", 0.8205, 0.0118, 0.9074], ["O", 0.8347, 0.2586, 0.8531], ["N", 0.8214, 0.1571, 0.9588], ["Al", 0.4008, 0.7212, 0.8946], ["Al", 0.8336, 0.0035, 0.9455], ["Al", 0.7365, 0.8495, 0.8837], ["N", 0.2543, 0.9814, 0.7096], ["Al", 0.9241, 0.3247, 0.6749], ["Al", 0.029, 0.7694, 0.9338], ["Al", 0.7533, 0.5512, 0.7957], ["O", 0.9882, 0.0371, 0.6516], ["O", 0.5404, 0.4047, 0.9071], ["Al", 0.9613, 0.0657, 0.7226], ["O", 0.3493, 0.6845, 0.6529], ["O", 0.3668, 0.4547, 0.7948], ["N", 0.1458, 0.7914, 0.6569], ["Al", 0.5666, 0.2654, 0.7675], ["N", 0.1403, 0.179, 0.7072], ["O", 0.3122, 0.7456, 0.8647], ["O", 0.1254, 0.6384, 0.809], ["Al", 0.8416, 0.1805, 0.8871], ["Al", 0.5147, 0.3565, 0.8333], ["N", 0.5261, 0.0305, 0.8435], ["Al", 0.2932, 0.9642, 0.67], ["O", 0.2171, 0.3316, 0.6507], ["Al", 0.3958, 0.6893, 0.718], ["Al", 0.0305, 0.9827, 0.7798], ["N", 0.7702, 0.2413, 0.6981]]}, "definitions": "The barrier for holes is the channel's valence edge less the insulator's, and that for electrons is the insulator's conduction edge less the channel's. By our own rule, the glass's valence edge passes over one filled level for every 20 anions, which in oxides usually puts it 0.2 to 0.7 eV under the highest, and with nitrogen can put it further. Its conduction edge passes over up to as many empty levels that are spread over fewer than ten atoms.", "run_times": ["r²SCAN and HSE06 on the channel's crystal (4 atoms): 11 s on 16 vCPUs (Intel Xeon).", "melt, quench and vibrations of the glass with PET-MAD, 6 runs (131 atoms): 2,714 to 2,828 s each on 4 vCPUs (AMD EPYC).", "r²SCAN relaxation of the glass in the DFT code, 6 runs (131 atoms): 137 to 775 s each on 16 vCPUs (Intel Xeon).", "levels of the glass in the DFT code, once with HSE06 and twice with dielectric-dependent PBE0, 6 runs (131 atoms): 195 to 457 s each on 16 vCPUs (Intel Xeon).", "melt and quench of the insulator on the channel with PET-MAD, 10 runs (316 atoms): 913 to 2,798 s each on 16 vCPUs (AMD EPYC, Intel Xeon).", "r²SCAN relaxation of the stack in the DFT code, 10 runs (406 atoms): 286 to 985 s each on 16 vCPUs (Intel Xeon)."]}